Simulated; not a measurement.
{"formula": "NiMn5O4(BO3)2", "space_group": "Pmc2_1", "property": "electric field gradients and quadrupole couplings", "method": {"name": "r²SCAN+U (U = 2.4 eV on Ni and 1.7 eV on Mn)", "program": "our DFT code", "known_error": "In our tests on 74 crystals, none a known magnet or with a U, 83 quadrupole couplings lay typically 10% from the measured ones, but small ones can be far off, and in four salts with nearly degenerate d orbitals Fe's Mössbauer splittings were mostly 1.6 to 3 times too large."}, "notes": ["The gradients are for atoms at rest. Vzz is the tensor's principal value of largest size. A coupling is the size of eQVzz/h, for the isotope's tabulated quadrupole moment Q (Stone, IAEA, INDC(NDS)-0833, 2021). A site's number counts its element's sites in the structure's order.", "The gradient at Ni is less sure than the known error says. In our repeats of gradients over 0.3 × 10²¹ V/m² that passed our other checks, our DFT code's and VASP's sizes differed by over a quarter at 17 of 48 sites of Ni and 12 of 44 of Ir, against 4% of all others.", "The gradients are those of the magnetic state, whose order, uneven filling of the orbitals or slight distortion can give a site a gradient or an asymmetry that the structure's symmetry forbids. Where it makes a site's atoms differ, the largest is given. An NQR line leaves out the hyperfine field of that order, which would split it.", "The remaining notes are on the crystal's structure and ground state.", "In our tests on oxides, the gap in r²SCAN with a U missed measured ones by 0.5 eV on average, and was about as often too wide as too narrow.", "r²SCAN+U can choose the wrong magnetic order, or give one to a crystal that really has none."], "caution": "Some of these results are doubtful; see the notes after them.", "values": {"sites": {"Ni": {"Vzz_1e21_V_per_m2": -4.2, "asymmetry": 0.06, "isotope": "61Ni", "quadrupole_coupling_size_MHz": 16.4, "highest_NQR_line_MHz": 8.23}, "Mn1": {"Vzz_1e21_V_per_m2": -3.35, "asymmetry": 0.67, "isotope": "55Mn", "quadrupole_coupling_size_MHz": 26.8, "highest_NQR_line_MHz": 7.48}, "Mn2": {"Vzz_1e21_V_per_m2": -2.08, "asymmetry": 0.2, "isotope": "55Mn", "quadrupole_coupling_size_MHz": 16.6, "highest_NQR_line_MHz": 4.94}, "Mn3": {"Vzz_1e21_V_per_m2": 5.05, "asymmetry": 0.48, "isotope": "55Mn", "quadrupole_coupling_size_MHz": 40.3, "highest_NQR_line_MHz": 11.6}, "Mn4": {"Vzz_1e21_V_per_m2": -1.65, "asymmetry": 0.83, "isotope": "55Mn", "quadrupole_coupling_size_MHz": 13.2, "highest_NQR_line_MHz": 3.59}, "Mn5": {"Vzz_1e21_V_per_m2": 4.98, "asymmetry": 0.72, "isotope": "55Mn", "quadrupole_coupling_size_MHz": 39.8, "highest_NQR_line_MHz": 11.0}, "B1": {"Vzz_1e21_V_per_m2": 2.66, "asymmetry": 0.06, "Vzz_axis": "along a", "isotope": "11B", "quadrupole_coupling_size_MHz": 2.61, "highest_NQR_line_MHz": 1.31}, "B2": {"Vzz_1e21_V_per_m2": 2.66, "asymmetry": 0.06, "Vzz_axis": "along a", "isotope": "11B", "quadrupole_coupling_size_MHz": 2.61, "highest_NQR_line_MHz": 1.31}, "O1": {"Vzz_1e21_V_per_m2": -3.41, "asymmetry": 0.91, "isotope": "17O", "quadrupole_coupling_size_MHz": 2.11, "highest_NQR_line_MHz": 0.566}, "O2": {"Vzz_1e21_V_per_m2": -4.79, "asymmetry": 0.5, "isotope": "17O", "quadrupole_coupling_size_MHz": 2.96, "highest_NQR_line_MHz": 0.851}, "O3": {"Vzz_1e21_V_per_m2": -3.03, "asymmetry": 0.77, "isotope": "17O", "quadrupole_coupling_size_MHz": 1.87, "highest_NQR_line_MHz": 0.515}, "O4": {"Vzz_1e21_V_per_m2": -6.21, "asymmetry": 0.26, "isotope": "17O", "quadrupole_coupling_size_MHz": 3.84, "highest_NQR_line_MHz": 1.14}, "O5": {"Vzz_1e21_V_per_m2": 5.73, "asymmetry": 0.86, "isotope": "17O", "quadrupole_coupling_size_MHz": 3.55, "highest_NQR_line_MHz": 0.961}, "O6": {"Vzz_1e21_V_per_m2": 5.9, "asymmetry": 0.97, "isotope": "17O", "quadrupole_coupling_size_MHz": 3.65, "highest_NQR_line_MHz": 0.97}, "O7": {"Vzz_1e21_V_per_m2": 5.84, "asymmetry": 0.56, "isotope": "17O", "quadrupole_coupling_size_MHz": 3.62, "highest_NQR_line_MHz": 1.03}, "O8": {"Vzz_1e21_V_per_m2": 5.47, "asymmetry": 0.78, "isotope": "17O", "quadrupole_coupling_size_MHz": 3.38, "highest_NQR_line_MHz": 0.928}, "O9": {"Vzz_1e21_V_per_m2": 5.8, "asymmetry": 0.71, "isotope": "17O", "quadrupole_coupling_size_MHz": 3.59, "highest_NQR_line_MHz": 0.996}, "O10": {"Vzz_1e21_V_per_m2": 6.13, "asymmetry": 0.81, "isotope": "17O", "quadrupole_coupling_size_MHz": 3.8, "highest_NQR_line_MHz": 1.04}}}, "structure": {"cell": {"a": 3.023, "b": 9.395, "c": 12.841}, "sites": [["Ni", "2a", 0, 0.2521, 0], ["Mn", "2a", 0, 0.2424, 0.4466], ["Mn", "2a", 0, 0.2526, 0.7217], ["Mn", "2b", 0.5, 0.0038, 0.6044], ["Mn", "2b", 0.5, 0.2539, 0.2214], ["Mn", "2b", 0.5, 0.4894, 0.8434], ["B", "2b", 0.5, 0.0307, 0.8606], ["B", "2b", 0.5, 0.4781, 0.5824], ["O", "2a", 0, 0.1305, 0.5824], ["O", "2a", 0, 0.1329, 0.1393], ["O", "2a", 0, 0.3623, 0.8674], ["O", "2a", 0, 0.3732, 0.3038], ["O", "2b", 0.5, 0.1007, 0.767], ["O", "2b", 0.5, 0.1068, 0.9536], ["O", "2b", 0.5, 0.1173, 0.3621], ["O", "2b", 0.5, 0.3735, 0.0773], ["O", "2b", 0.5, 0.4005, 0.4912], ["O", "2b", 0.5, 0.4085, 0.6766]], "relaxed_in": "r²SCAN+U (U = 2.4 eV on Ni and 1.7 eV on Mn)", "starting_structure": "a calculated one from the Materials Project"}, "ground_state": {"method": "r²SCAN+U", "program": "our DFT code", "energy_above_hull_meV_per_atom": 12, "magnetic_order": "antiferromagnetic", "kind_of_order_is_decided_in_this_method": false}, "notes_on_the_results": {"notes": ["By Löwdin's projections, B1's p orbital along the axis of Vzz holds 0.54 electrons, and the two across it 0.64 each on average; B2's p orbital along the axis of Vzz holds 0.54 electrons, and the two across it 0.64 each on average. These counts move charge from anions to cations, so they compare only between sites with like neighbours, and to about 0.03 electron. In our tests an imbalance of under 0.2 electron followed the gradient poorly.", "Where the asymmetry is near 1, Vzz's sign and axis say little.", "The remaining notes are on the crystal's structure and ground state.", "Another structure of this formula, one from the Materials Project in space group Pmc2_1, which starts out like the crystal and relaxes to a lower minimum, lies 9 meV per atom below the crystal.", "The magnetic order is undecided, since the lowest states are too close to rank with confidence.", "The gap depends on the order: in r²SCAN+U and on the same k-points, another state, with a net moment of 21.0 μB per formula unit, has a gap that is 0.16 eV narrower.", "The electrons with a U may settle in several states, and this is the lowest that a search found in this cell."]}, "run_times": {"this_property": ["Our DFT code, r²SCAN+U single point with electric field gradients (36 atoms, 108 k-points, spin-polarised): 2.0 min on 16 vCPUs (AMD EPYC).", "Our DFT code, r²SCAN+U single point (36 atoms, 108 k-points, spin-polarised): 1.8 min on 16 vCPUs (AMD EPYC).", "Together these used 60 vCPU-minutes."]}}